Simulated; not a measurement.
{"formula": "La3Pt4As2", "space_group": "C2/m", "property": "Bader charges", "method": {"name": "r²SCAN, with Bader's analysis of the density", "program": "our DFT code", "known_error": "In our tests on over 100 crystals, our DFT code's and VASP's mean charges of an element differed by 0.01 e in the median, and by about 0.3 e at most, in perchlorates, where our DFT code's match a calculation with all the electrons."}, "notes": ["A Bader charge is not an oxidation state: in a salt it's usually smaller, and in an alloy it also counts how the atoms share the space.", "Our own script averages the atoms' charges, and gives any maximum of the density on a bond between two like atoms of a non-metal or metalloid to those atoms.", "Electrons between the atoms, as in an electride, count as an atom's unless the density has a maximum there.", "The values leave out spin–orbit coupling."], "structure": {"cell": {"a": 11.249, "b": 4.315, "c": 8.776, "beta": 106.46}, "sites": [["La", "2a", 0, 0, 0], ["La", "4i", 0.3363, 0, 0.3336], ["Pt", "4i", 0.0544, 0, 0.3837], ["Pt", "4i", 0.2818, 0, 0.9317], ["As", "4i", 0.3896, 0, 0.7187]], "relaxed_in": "r²SCAN", "starting_structure": "a calculated one from the Alexandria database"}, "values": {"mean_charges_e": {"La": 1.72, "Pt": -0.99, "As": -0.6}, "mean_basin_volumes_Å3": {"La": 20.8, "Pt": 24.6, "As": 21.7}}, "ground_state": {"method": "r²SCAN", "program": "our DFT code", "energy_above_hull_meV_per_atom": 40, "magnetic_order": "none"}, "run_times": {"this_property": ["Our DFT code, r²SCAN single point with Bader charges (9 atoms, 480 k-points): 13 s on 16 vCPUs (AMD EPYC)."]}}